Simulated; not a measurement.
{"formula": "TiNiZn3", "space_group": "Pm-3m", "property": "relaxed structure and formation energy", "method": {"name": "r²SCAN", "program": "dft", "known_error": "On alloys and other crystals with few anions or none in our tests, it missed measured formation enthalpies by 0.05 eV per atom and volumes by 1.5% on average. Its competing phases and elements may have used any of our builds. Put on one zero, their energies agreed within 0.13 meV per atom in nine of ten, but about one magnetic run in fifty ended in another state."}, "notes": ["A learned potential took the relaxation's first steps, and DFT finished it. No distortion of lower symmetry was looked for, except any that an order of spins or orbitals brings, so the crystal may be unstable against one.", "The hull is built from a list of measured and predicted phases of these elements, in the same method. Most of those were relaxed by a learned potential and then loosely by DFT, which in a few left the potential's cell as it was.", "In our tests the cohesive energies of 22 transition metals missed by 0.4 eV per atom on average, and a compound carries its elements' errors in proportion.", "The states at the Fermi level are averaged over about 0.1 eV.", "A label such as Zn1 counts that element's sites, in the structure's order.", "The formation energy is relative to ω-Ti (lower in r²SCAN than its usual form), ferromagnetic fcc Ni and hcp Zn.", "Our list of phases has no other structure of this formula, so none was compared."], "values": {"formation_energy_eV_per_atom": -0.271, "energy_above_hull_meV_per_atom": 19, "cohesive_energy_eV_per_atom": 3.02, "band_gap_eV": 0.0, "states_at_fermi_level_per_eV_per_atom": 0.39, "unenhanced_sommerfeld_coefficient_mJ_per_K2_per_mol_of_atoms": 0.91, "density_g_per_cm3": 7.36, "volume_Å3_per_atom": 13.66, "magnetic_order": "none", "dimensions_of_bonding": 3, "is_polar": false, "nearest_neighbours_Å": {"Ni–Zn": 2.48, "Ti–Zn": 2.65, "Zn–Zn": 2.65}, "neighbours": {"Ti": "10 Zn (8 at 2.65 and 2 at 2.95 Å) and 4 Ni at 2.95 Å", "Ni": "8 Zn at 2.48 Å and 4 Ti at 2.95 Å [cuboctahedron]", "Zn1": "8 Zn at 2.81 Å and 6 Ti at 2.95 Å", "Zn2": "3 Ni at 2.48 Å, 4 Zn (3 at 2.65 and 1 at 2.81 Å) and 3 Ti at 2.65 Å"}, "lowest_mixture_of_other_formulas": [{"formula": "TiZn2", "space_group": "P6_3/mmc", "share_of_atoms": 0.418, "formation_energy_eV_per_atom": -0.29, "structure_is_from": "the Materials Project"}, {"formula": "Ni16Zn53", "space_group": "Cmce", "share_of_atoms": 0.339, "formation_energy_eV_per_atom": -0.201, "structure_is_from": "the Materials Project"}, {"formula": "TiNi2Zn", "space_group": "Fm-3m", "share_of_atoms": 0.243, "formation_energy_eV_per_atom": -0.41, "structure_is_from": "the Materials Project"}], "energy_above_that_mixture_meV_per_atom": 19}, "structure": {"cell": {"a": 5.895}, "sites": [["Ti", "3c", 0, 0.5, 0.5], ["Ni", "3d", 0.5, 0, 0], ["Zn", "1b", 0.5, 0.5, 0.5], ["Zn", "8g", 0.2245, 0.2245, 0.2245]], "relaxed_in": "r²SCAN", "before_relaxation": {"source": "a calculated one from the Alexandria database", "space_group": "Pm-3m", "cell": {"a": 5.97}, "sites": [["Ti", "3c", 0, 0.5, 0.5], ["Ni", "3d", 0.5, 0, 0], ["Zn", "1b", 0.5, 0.5, 0.5], ["Zn", "8g", 0.225, 0.225, 0.225]]}}, "notes_on_the_results": {"notes": ["The relaxed crystal is itself among the listed phases, one from Alexandria.", "No lower state came from starting with parallel or opposed spins."]}, "run_times": {"relaxation_and_ground_state": ["The learned potential PET-OMat, first guess at the structure, which DFT may not use (15 atoms): 9 s on 4 vCPUs (Intel Xeon).", "r²SCAN single point, 9 runs: from 7 s (15 atoms, 256 k-points, light settings) to 85 s (30 atoms, 128 k-points, spin-polarised, light settings) on 4 vCPUs, summing to 4.0 min.", "r²SCAN relaxation (15 atoms, 256 k-points, 5 steps): 24 s on 4 vCPUs (Intel Xeon Platinum 8488C).", "r²SCAN single point with band energies (15 atoms, 256 k-points, bands at 72 k-points): 42 s on 4 vCPUs (Intel Xeon Platinum 8259CL).", "Together these used 21 vCPU-minutes."]}}